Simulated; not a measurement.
{"formula": "Ti3Ta2Mn3", "space_group": "Immm", "property": "Bader charges", "method": {"name": "r²SCAN, with Bader's analysis of the density", "program": "our DFT code", "known_error": "In our tests on over 100 crystals, our DFT code's and VASP's mean charges of an element differed by 0.01 e in the median, and by about 0.3 e at most, in perchlorates, where our DFT code's match a calculation with all the electrons."}, "notes": ["Sites are numbered by element in the order of the structure's list, and are given only where an element's atoms differ by 0.05 e or more.", "A Bader charge is not an oxidation state: in a salt it's usually smaller, and in an alloy it also counts how the atoms share the space.", "Our own script averages the atoms' charges, and gives any maximum of the density on a bond between two like atoms of a non-metal or metalloid to those atoms.", "Electrons between the atoms, as in an electride, count as an atom's unless the density has a maximum there.", "The values leave out spin–orbit coupling.", "The remaining notes are on the crystal's structure and ground state.", "r²SCAN can give a metal moments that are too large, or that the real one lacks, and can choose the wrong order."], "caution": "The crystal's structure or ground state is in some doubt; see the notes after the results.", "values": {"mean_charges_e": {"Ti": 1.05, "Ta": -0.16, "Mn": -0.94}, "charges_of_unlike_sites_e": {"Mn1": -1.13, "Mn2": -0.84}, "mean_basin_volumes_Å3": {"Ti": 11.3, "Ta": 18.6, "Mn": 17.5}}, "structure": {"cell": {"a": 3.19, "b": 4.398, "c": 17.641}, "sites": [["Ti", "2a", 0, 0, 0], ["Ti", "4j", 0.5, 0, 0.3839], ["Ta", "4i", 0, 0, 0.2471], ["Mn", "2c", 0.5, 0.5, 0], ["Mn", "4j", 0.5, 0, 0.1202]], "relaxed_in": "r²SCAN", "starting_structure": "a calculated one from the Alexandria database"}, "ground_state": {"method": "r²SCAN", "program": "our DFT code", "energy_above_hull_meV_per_atom": 64, "magnetic_order": "ferrimagnetic", "kind_of_order_is_decided_in_this_method": false}, "notes_on_the_results": {"notes": ["The remaining notes are on the crystal's structure and ground state.", "The magnetic order is undecided, since the lowest states are too close to rank with confidence."]}, "run_times": {"this_property": ["Our DFT code, r²SCAN single point with Bader charges (8 atoms, 768 k-points, spin-polarised): 28 s on 16 vCPUs (AMD EPYC)."]}}